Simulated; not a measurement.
{"title": "Cu dissolved in hexagonal NbN", "series": ["Cu in conducting nitrides, between the sites", "Cu in conducting nitrides, on a metal's site", "Cu in conducting nitrides, on a non-metal's site", "Guests in hexagonal NbN, between the sites", "Guests in hexagonal NbN, on the N site", "Guests in hexagonal NbN, on the Nb site"], "method": "Plane-wave PAW DFT in our DFT code, in a neutral periodic cell of the ideal crystal, of fixed size, at 0 K, with no zero-point energy or spin–orbit coupling. The learned potential PET-OMat-S 1.0 proposed starting structures, and gives none of the values. r²SCAN relaxed them with quicker settings: a 2×2×2 k-mesh, a smearing of 0.2 eV, coarser grids, larger cores for a host's late metals, and plane waves that fade out around 390 eV. r²SCAN's energies are single points at those structures, on a 6×6×6 mesh (interpolated from a coarser one) with that cutoff at 510 eV and a search for lower electronic and magnetic states, and are extrapolated from a smearing of 0.1 eV to none. PBEsol, RPBE and optB86b-vdW gave single points on the coarse mesh, with spin only where r²SCAN has moments and with those structures stretched to each one's own lattice, and take r²SCAN's correction for the mesh.", "definitions": "A solution energy is that of putting one guest atom in the crystal, and is positive where that costs energy. The guest comes from face-centred cubic Cu. A removed host atom goes to a reservoir at either of two limits. Each is where the host meets that pure element (body-centred cubic Nb; N₂ gas) or, if that comes first, where the other element's vacancies cost nothing. Each method has its own limits, which are named as in r²SCAN. These are outer bounds, which ignore antisites, the host's other compounds and any that the guest would form. A relaxation volume is by how much the defect would swell the crystal at a fixed shape (which the bulk modulus also assumes), from the cell's pressure. The strain energy is roughly what that swelling would take off the solution energy, and hasn't been taken off. A route's highest saddle includes the making of any vacancy, and so is its activation energy in equilibrium, along its easiest direction. Routes and sites that aren't listed aren't compared, and may be lower.", "known_errors": "These solution energies haven't been checked against measurements. Interstitials' barriers in compounds haven't been checked against measurements. In compounds, activation energies were on average 51% off the measured ones, and 9 of 10 were too high. That misses our mark for the values. In tests, a final mesh 1.6 times as dense moved 9 solution energies by 0.03 eV on average (0.9% of their size, and 0.06 eV at most). Cells of twice the size moved 15 solution energies by 0.05 eV on average (1.4% of their size, and 0.19 eV at most). VASP in our DFT code's place moved 9 solution energies by 0.01 eV on average (0.3% of their size, and 0.03 eV at most).", "host": {"name": "hexagonal NbN", "structure": "WC type", "space_group": "P-6m2 (187)", "r²SCAN lattice constants, Å": [2.953, 2.953, 2.876], "r²SCAN bulk modulus, GPa": 332, "supercell": "128 sites, at least 11.5 Å from their images", "formation energy, eV per atom": {"r²SCAN": -1.33, "PBEsol": -1.33, "RPBE": -0.95, "optB86b-vdW": -1.34}, "r²SCAN mean Bader charges, e": {"Nb": 1.59, "N": -1.59}, "r²SCAN chemical potentials, in eV from the pure elements'": {"Nb-rich": {"Nb": 0.0, "N": -2.66}, "N-rich": {"Nb": -2.66, "N": 0.0}}}, "sites": {"on the Nb site": {"solution energy, eV": {"against pure Nb": {"r²SCAN": 4.15, "PBEsol": 3.99, "RPBE": 3.73, "optB86b-vdW": 3.98}, "Nb-rich": {"r²SCAN": 4.15, "PBEsol": 3.99, "RPBE": 3.73, "optB86b-vdW": 3.98}, "N-rich": {"r²SCAN": 1.49, "PBEsol": 1.33, "RPBE": 1.82, "optB86b-vdW": 1.31}}, "agreement": "r²SCAN, PBEsol, RPBE and optB86b-vdW put its value against pure Nb from 3.73 to 4.15 eV, a spread of 10% of r²SCAN's value.", "in r²SCAN": {"guest's nearest atoms' distances, Å": {"N": [2.33, 2.33, 2.33, 2.33, 2.33, 2.33], "Nb": [2.79, 2.79, 2.93, 2.93, 2.93, 2.93, 2.93, 2.93]}, "guest's Bader charge, e": 0.49, "guest's Bader volume, Å³": 10.7, "guest's moment, μB": 0.0, "relaxation volume, Å³": -2.2, "those distances in the perfect crystal, Å": {"N": [2.23, 2.23, 2.23, 2.23, 2.23, 2.23], "Nb": [2.88, 2.88]}, "guest's distance from the site, Å": 0.0, "largest move of a host atom, Å": 0.1, "strain energy of the fixed cell, eV": 0.0, "atoms around the guest (x y z from it, Å)": "N 1.55 -0.90 1.48; N 1.55 -0.90 -1.49; N -1.56 -0.90 1.48; N -1.56 -0.90 -1.48; N 0.00 1.80 -1.48; N 0.00 1.80 1.48; Nb 0.00 0.00 2.79; Nb 0.00 0.00 -2.79; Nb -1.48 -2.53 0.00; Nb 1.48 -2.53 0.00; Nb 2.93 -0.01 0.00; Nb 1.45 2.55 0.00; Nb -2.93 -0.01 0.00; Nb -1.45 2.55 0.00"}}, "on the N site": {"solution energy, eV": {"against pure N": {"r²SCAN": 8.42, "PBEsol": 8.16, "RPBE": 7.41, "optB86b-vdW": 8.13}, "Nb-rich": {"r²SCAN": 5.76, "PBEsol": 5.5, "RPBE": 5.5, "optB86b-vdW": 5.46}, "N-rich": {"r²SCAN": 8.42, "PBEsol": 8.16, "RPBE": 7.41, "optB86b-vdW": 8.13}}, "agreement": "r²SCAN, PBEsol, RPBE and optB86b-vdW put its value against pure N from 7.41 to 8.42 eV, a spread of 12% of r²SCAN's value.", "in r²SCAN": {"guest's nearest atoms' distances, Å": {"Nb": [2.33, 2.34, 2.34, 2.34, 2.35, 2.35], "N": [2.91, 2.91, 2.97, 2.97, 3.0, 3.0, 3.01, 3.01]}, "guest's Bader charge, e": -0.78, "guest's Bader volume, Å³": 12.2, "guest's moment, μB": 0.21, "relaxation volume, Å³": 10.2, "those distances in the perfect crystal, Å": {"Nb": [2.23, 2.23, 2.23, 2.23, 2.23, 2.23], "N": [2.88, 2.88]}, "guest's distance from the site, Å": 0.03, "largest move of a host atom, Å": 0.12, "strain energy of the fixed cell, eV": 0.08, "atoms around the guest (x y z from it, Å)": "Nb -0.03 -1.80 -1.49; Nb -0.03 -1.80 1.49; Nb 1.54 0.93 1.49; Nb 1.54 0.93 -1.49; Nb -1.58 0.91 -1.49; Nb -1.58 0.91 1.49; N -0.03 0.02 -2.91; N -0.03 0.02 2.91; N 1.45 -2.59 0.00; N 2.97 0.04 0.00; N -1.51 -2.59 0.00; N 1.49 2.60 0.00; N -3.01 0.03 0.00; N -1.53 2.60 0.00"}}, "added, as an interstitial": {"solution energy, eV": {"r²SCAN": 6.92, "PBEsol": 6.91, "RPBE": 6.88, "optB86b-vdW": 6.92}, "agreement": "r²SCAN, PBEsol, RPBE and optB86b-vdW put it from 6.88 to 6.92 eV, a spread of 1% of r²SCAN's value.", "in r²SCAN": {"form": "The guest lies off the sites, 1.7 Å from the nearest.", "guest's nearest atoms' distances, Å": {"N": [1.86, 1.86, 1.86], "Nb": [2.36, 2.36, 2.36, 2.36, 2.36, 2.36]}, "guest's Bader charge, e": -0.1, "guest's Bader volume, Å³": 8.7, "guest's moment, μB": 0.0, "relaxation volume, Å³": 14.2, "atoms around the guest (x y z from it, Å)": "N 0.00 -1.86 0.00; N 1.61 0.93 0.00; N -1.61 0.93 0.00; Nb 1.58 -0.91 1.50; Nb -1.58 -0.91 1.50; Nb 0.00 1.82 1.50; Nb 1.58 -0.91 -1.51; Nb -1.58 -0.91 -1.51; Nb 0.00 1.82 -1.51; N 1.49 0.86 2.89; N 0.00 -1.72 2.89; N -1.49 0.86 2.89; N 0.00 -1.72 -2.89; N 1.49 0.86 -2.89; N -1.49 0.86 -2.89; N 2.97 -1.72 0.00; N -2.98 -1.72 0.00; N 0.00 3.44 0.00", "strain energy of the fixed cell, eV": 0.15}}}, "compared": {"Nb-rich": {"lowest of these sites": {"r²SCAN": "Nb site", "PBEsol": "Nb site", "RPBE": "Nb site", "optB86b-vdW": "Nb site"}, "each route's highest saddle over the guest on its lowest site, eV": {"as an interstitial": {"r²SCAN": 6.97, "PBEsol": 6.93, "RPBE": 6.84, "optB86b-vdW": 6.84}, "by Nb vacancies": {"r²SCAN": 5.47, "PBEsol": 5.71, "RPBE": 4.83, "optB86b-vdW": 5.66}, "by N vacancies": {"r²SCAN": 5.8, "PBEsol": 5.38, "RPBE": 5.44, "optB86b-vdW": 5.38}}, "lowest of these routes": {"r²SCAN": "by Nb vacancies", "PBEsol": "by N vacancies", "RPBE": "by Nb vacancies", "optB86b-vdW": "by N vacancies"}}, "N-rich": {"lowest of these sites": {"r²SCAN": "Nb site", "PBEsol": "Nb site", "RPBE": "Nb site", "optB86b-vdW": "Nb site"}, "each route's highest saddle over the guest on its lowest site, eV": {"as an interstitial": {"r²SCAN": 9.63, "PBEsol": 9.59, "RPBE": 8.75, "optB86b-vdW": 9.51}, "by Nb vacancies": {"r²SCAN": 2.81, "PBEsol": 3.04, "RPBE": 2.92, "optB86b-vdW": 2.98}, "by N vacancies": {"r²SCAN": 13.77, "PBEsol": 13.37, "RPBE": 11.17, "optB86b-vdW": 13.39}}, "lowest of these routes": {"r²SCAN": "by Nb vacancies", "PBEsol": "by Nb vacancies", "RPBE": "by Nb vacancies", "optB86b-vdW": "by Nb vacancies"}}}, "run_times": ["r²SCAN relaxation of the perfect supercell, in our DFT code (128 atoms): 78 s on 16 vCPUs (AMD EPYC).", "r²SCAN single points at the full cutoff, on the fine mesh with a search for lower electronic states, and on the coarse mesh, in our DFT code, 6 runs (128 to 129 atoms): 542 to 1,738 s each on 16 vCPUs (AMD EPYC).", "single points in PBEsol, RPBE, optB86b-vdW, in our DFT code, 4 runs (128 to 129 atoms): 111 to 864 s each on 8 vCPUs (AMD EPYC).", "relaxations of a reference crystal or molecule in each functional, in our DFT code, 8 runs (1 to 2 atoms): 6 to 19 s each on 8 vCPUs (AMD EPYC).", "a search for single sites' forms with the learned potential PET-OMat-S 1.0, which only proposes structures, 2 runs (128 atoms): 44 to 63 s each on 4 vCPUs (AMD EPYC, Intel Xeon).", "r²SCAN relaxations of one site, in our DFT code, 2 runs (128 atoms): 71 to 128 s each on 8 vCPUs (AMD EPYC).", "a search for forms and paths with the learned potential PET-OMat-S 1.0, which only proposes structures (129 atoms): 3,199 s on 8 vCPUs (AMD EPYC).", "a stretch of the search for the lowest path, which is many r²SCAN relaxations and elastic bands, in our DFT code, 5 runs (129 atoms): 2 to 3,064 s each on 16 vCPUs (AMD EPYC).", "a search for forms and paths with the learned potential PET-MAD-S 1.6, which only proposes structures (129 atoms): 3,240 s on 8 vCPUs (AMD EPYC).", "single points in HSE06, in our DFT code (129 atoms): 51 s on one H200."]}